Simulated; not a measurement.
{"formula": "C12H8CaN2O6", "space_group": "P2_1/c", "property": "spin–orbit splittings at the band edges", "method": {"name": "r²SCAN with spin–orbit coupling", "program": "dft", "known_error": "In our tests on 11 semiconductors with no atom heavier than tellurium, r²SCAN's split-off energies were typically 5% under the measured ones (in Carrier and Wei, arXiv:cond-mat/0403409), while its gaps are usually too narrow, and its spin splittings have had only one test against measurement (Sakano et al., arXiv:1205.3005)."}, "notes": ["The bands, and so the gap, were made self-consistent with spin–orbit coupling, with no atom moved.", "The crystal has an inversion, which with time reversal keeps every level twofold, so no band's spins are split.", "The remaining notes are on the crystal's structure and ground state.", "The gap in r²SCAN+rVV10 is typically 20 to 30% too narrow, by our tests."], "structure": {"cell": {"a": 6.859, "b": 10.884, "c": 7.878, "beta": 106.37}, "sites": [["Ca", "2a", 0, 0, 0], ["C", "4e", 0.0829, 0.2341, 0.3022], ["C", "4e", 0.2271, 0.0524, 0.4931], ["C", "4e", 0.2455, 0.1747, 0.4484], ["C", "4e", 0.3635, 0.0018, 0.6386], ["C", "4e", 0.4134, 0.2403, 0.5479], ["C", "4e", 0.4463, 0.6845, 0.8135], ["O", "4e", 0.0239, 0.6651, 0.3159], ["O", "4e", 0.0611, 0.1515, 0.8113], ["O", "4e", 0.3467, 0.5176, 0.6301], ["N", "4e", 0.475, 0.5676, 0.766], ["H", "4e", 0.1048, -0.0046, 0.4154], ["H", "4e", 0.3065, 0.7258, 0.7358], ["H", "4e", 0.3534, 0.59, 0.1865], ["H", "4e", 0.4356, 0.1642, 0.0196]], "relaxed_in": "r²SCAN+rVV10", "starting_structure": "a measured one from the Crystallography Open Database"}, "values": {"r²SCAN_gap_without_the_coupling_eV": 3.03, "r²SCAN_gap_with_the_coupling_eV": 3.03, "valence_top_at": "Γ", "conduction_bottom_at": "Γ", "valence_spin_splitting_meV": 0, "valence_spin_splitting_coefficient_α_eV_Å": 0, "conduction_spin_splitting_meV": 0, "conduction_spin_splitting_coefficient_α_eV_Å": 0}, "ground_state": {"method": "r²SCAN+rVV10", "program": "dft", "energy_above_hull_meV_per_atom": 327, "magnetic_order": "none"}, "notes_on_the_results": {"notes": ["Without the coupling, neither edge is a threefold level that lies clear of the other bands, so no split-off energy is given."]}, "run_times": {"this_property": ["r²SCAN single point, 2 runs (58 atoms): 11 s (20 k-points) and 19 s (90 k-points) on 16 vCPUs (AMD EPYC).", "r²SCAN single point with band energies, 2 runs (58 atoms, 20 k-points): 9 s (bands at 5 k-points) and 26 s (bands at 74 k-points) on 16 vCPUs (AMD EPYC).", "r²SCAN+SOC single point with band energies (58 atoms, 20 k-points, with a search for the band edges over many further k-points): 33 s on 16 vCPUs (AMD EPYC).", "Together these used 26 vCPU-minutes."]}}